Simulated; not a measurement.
{"formula": "La3Pd2ZnIn3", "space_group": "P-62m", "property": "surface energy and work function", "of": {"face": "(1 0 -1 0)", "termination": "half a plane of LaZnIn, with In at 1.64 Å beneath it as cut"}, "method": {"name": "r²SCAN on a slab", "program": "dft", "known_error": "In our r²SCAN tests, work functions were 0.2 eV too low on average and up to 0.7 (37 faces of 16 crystals), and five elements' mean surface energies within 21% of measurement; compounds' are untested."}, "notes": ["The surface stress is rough: in our test on one face of a metal, it went from 0.8 to 1.9 N/m with the mesh and the thickness.", "The cut leaves half of one plane on each side, and a face that ends in a whole plane can have very different values.", "The cut breaks 12.3 La–In (3.52 Å), 6.1 In–In (3.27 Å), 6.1 La–La (4.03 Å), 6.1 La–Pd (3.14 Å), 6.1 La–Zn (3.24 Å), 6.1 Zn–In (2.83 Å) and 3.1 Pd–In (2.99 Å) bonds per nm², for the two new faces together.", "The slab is bare and stoichiometric. A learned potential (PET-OMat) chose its cut and starting positions, from which r²SCAN relaxed it. A reconstruction may have been missed, and no other thickness was tried."], "caution": "Some of these results are doubtful; see the notes after them.", "structure": {"cell": {"a": 7.754, "c": 4.208}, "sites": [["La", "3f", 0.4183, 0, 0], ["Pd", "2d", "1/3", "2/3", 0.5], ["Zn", "1a", 0, 0, 0], ["In", "3g", 0.7562, 0, 0.5]], "relaxed_in": "r²SCAN", "starting_structure": "a guess, made by putting other elements into another crystal's structure, and relaxing or resizing it with learned potentials", "slab": {"atoms": 36, "thickness_A": 13.4, "surface_cell": {"a": 4.21, "b": 15.51, "gamma": 90.0}}}, "values": {"surface_energy_J_per_m2": 1.15, "work_function_eV": 3.55, "tensile_surface_stress_averaged_over_directions_N_per_m": 0.9, "outer_atoms_move_out_from_slab_middle_A": {"In": 0.02, "Zn": -0.26, "La": -0.18}}, "ground_state": {"method": "r²SCAN", "program": "dft", "energy_above_hull_meV_per_atom": 4, "magnetic_order": "none"}, "notes_on_the_results": {"notes": ["The final run, on a finer mesh than the relaxation's, leaves forces of up to 0.08 eV/Å, so the moves are rough.", "Another cut of this face gives 1.13 J/m²."]}, "run_times": {"this_property": ["The learned potential PET-OMat, first guess at the structure, which DFT may not use (9 atoms): 11 s on 4 vCPUs (AMD EPYC).", "The learned potential PET-OMat, screening and relaxations of candidate slabs, 3 runs (at most 112 atoms): from 22 s (1 face) to 2.4 min (10 faces) on 16 vCPUs (Intel Xeon), summing to 3.4 min.", "r²SCAN relaxation in a fixed cell, 5 runs (cell with vacuum): from 34 s (27 atoms, 25 k-points, 4 steps) to 8.2 min (72 atoms, 15 k-points, 6 steps) on 16 vCPUs (Intel Xeon), summing to 14 min.", "r²SCAN single point, 7 runs: from 31 s (27 atoms, 49 k-points, cell with vacuum) to 4.0 min (18 atoms, 644 k-points) on 16 vCPUs, summing to 15 min.", "r²SCAN single point, 3 runs (9 atoms): from 40 s (784 k-points) to 3.1 min (1,127 k-points) on 4 vCPUs (Intel Xeon), summing to 6.1 min.", "Together these used 9.1 vCPU-hours.", "These runs were for 5 cuts of its faces together."]}}